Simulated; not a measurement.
{"formula": "SrPdSi3", "space_group": "I4mm", "property": "orbital make-up of the electronic states", "method": {"name": "r²SCAN, with Löwdin's projections of the states", "program": "our DFT code", "known_error": "In our tests on 61 crystals, our DFT code and VASP agreed within 0.05 eV on a centre and 1 point on a share nine times in ten, but another choice of orbitals often changes a share by 10 to 60% of itself, and typically moves a centre by 0.1 eV, or by 0.3 for an early metal's d and 0.7 for a metal's p."}, "notes": ["Our DFT code projects the states on free atoms' orbitals, made orthogonal by Löwdin's method, and our own script averages over energy, so counts and shares are approximate.", "A shell's centre is the mean energy of the middle 80% of its filled states, over all its element's atoms, and its marks are the means around their 10% and 90% points. Its count includes its share of the bonds, so a formally empty shell has one too.", "Energies are from the Fermi level, and states are counted down to −12 eV, or −17 for Si 3p. A shell may have gaps between its marks, so its centre is a mean and needn't be a level. Weight in a distant band can pull a mark far out, and the centre too.", "Densities of states are of both spins, and are converged to about 5%, except beside narrow peaks and in dips. Those at the Fermi level are averaged over about 0.1 eV, so beside a steep edge they take in its tail.", "The rest of the states lies in shells that aren't named, such as most elements' outer s, or in no orbital, as between the atoms. Most metals' empty p shells aren't projected on, so their neighbours' counts and shares take in part of that weight.", "The empty d shell of Sr is projected on for the shares, and not for the counts.", "The d shell of Sr is wide enough to take in part of the neighbours' states, so its weight at the Fermi level can be too high."], "structure": {"cell": {"a": 4.309, "c": 10.02}, "sites": [["Sr", "2a", 0, 0, 0], ["Pd", "2a", 0, 0, 0.3585], ["Si", "2a", 0, 0, 0.6075], ["Si", "4b", 0, 0.5, 0.2437]], "relaxed_in": "r²SCAN", "starting_structure": "a calculated one from the Materials Cloud three-dimensional crystals database, as copied in the data set Massive Atomic Diversity"}, "values": {"filled_shells": {"Pd 4d": {"electrons_per_atom": 9.3, "centre_eV": -4.24, "lower_mark_eV": -5.8, "upper_mark_eV": -2.4}, "Si 3p": {"electrons_per_atom": 2.9, "centre_eV": -3.64, "lower_mark_eV": -8.2, "upper_mark_eV": -0.8}}, "states_at_the_fermi_level_per_eV_per_atom": 0.31, "mean_states_per_eV_per_atom_in_ranges_from_the_fermi_level": {"−1.5 to 0 eV": 0.39, "−0.3 to 0 eV": 0.32, "0 to 0.3 eV": 0.3, "0 to 1.5 eV": 0.23}, "shares_at_the_fermi_level_percent": {"Si 3p": 58, "Sr 4d": 12, "Pd 4d": 12, "the rest": 18}, "states_at_the_fermi_level_per_eV_per_atom_of_its_element": {"Sr 4d": 0.19, "Pd 4d": 0.18, "Si 3p": 0.31}}, "ground_state": {"method": "r²SCAN", "program": "our DFT code", "energy_above_hull_meV_per_atom": 8, "magnetic_order": "none"}, "notes_on_the_results": {"notes": ["Within 1.5 eV of the Fermi level the density of states, per eV and atom and averaged over about 0.1 eV, is highest (0.49) at −1.20 eV. Within 1.5 eV of the Fermi level it is lowest (0.17) at +1.30 eV."]}, "run_times": {"this_property": ["Our DFT code, r²SCAN single point with density of states, 2 runs (5 atoms, 9×9×9 k-mesh, 17×17×17 k-mesh for the density of states): 20 to 21 s each on 4 vCPUs (AMD EPYC).", "Of these, the runs added for the analysis of the shells used 84 vCPU-seconds.", "Of these, the runs added for the analysis of the Fermi level used 80 vCPU-seconds."]}}